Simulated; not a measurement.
{"formula": "Ca2Au3ZnAl4", "space_group": "P-4m2", "property": "relaxed structure and formation energy", "method": {"name": "r²SCAN", "program": "our DFT code", "known_error": "On alloys and other crystals with few anions or none in our tests, it missed measured formation enthalpies by 0.05 eV per atom and volumes by 1.5% on average. Its competing phases and elements may have used any of our builds. Put on one zero, their energies agreed within 0.13 meV per atom in nine of ten, but about one magnetic run in fifty ended in another state."}, "notes": ["A learned potential took the relaxation's first steps, and DFT finished it. No distortion of lower symmetry was looked for, except any that an order of spins or orbitals brings, so the crystal may be unstable against one.", "The values with spin–orbit coupling rest on a further run, with no atom moved. All the others leave it out. In our tests on six compounds, our DFT code and VASP differed by 0.01 eV per atom on average in the coupling's effect on the formation energy.", "The hull is built from a list of measured and predicted phases of these elements, in the same method. Most of those were relaxed by a learned potential and then loosely by DFT, which in a few left the potential's cell as it was.", "In our tests the cohesive energies of 22 transition metals missed by 0.4 eV per atom on average, and a compound carries its elements' errors in proportion.", "The states at the Fermi level are averaged over about 0.1 eV.", "A label such as Au1 counts that element's sites, in the structure's order.", "The formation energy is relative to fcc Ca, fcc Au, hcp Zn and fcc Al.", "Our list of phases has no other structure of this formula, so none was compared."], "values": {"formation_energy_eV_per_atom": -0.61, "energy_above_hull_meV_per_atom": 20, "cohesive_energy_eV_per_atom": 3.64, "band_gap_eV": 0.0, "states_at_fermi_level_per_eV_per_atom": 0.4, "unenhanced_sommerfeld_coefficient_mJ_per_K2_per_mol_of_atoms": 0.93, "density_g_per_cm3": 7.06, "volume_Å3_per_atom": 19.85, "magnetic_order": "none", "formation_energy_with_spin_orbit_eV_per_atom": -0.637, "band_gap_with_spin_orbit_eV": 0.0, "states_at_fermi_level_with_spin_orbit_per_eV_per_atom": 0.4, "dimensions_of_bonding": 3, "is_polar": false, "nearest_neighbours_Å": {"Au–Al": 2.51, "Zn–Al": 2.58, "Ca–Al": 3.28}, "neighbours": {"Ca": "8 Al (4 at 3.28 and 4 at 3.46 Å), 6 Au (4 at 3.30 and 2 at 3.41 Å) and 2 Zn at 3.41 Å", "Au1": "4 Al at 2.58 Å, 4 Zn at 3.04 Å and 4 Ca at 3.41 Å [distorted cuboctahedron]", "Au2": "5 Al (1 at 2.51 and 4 at 2.58 Å) and 4 Ca at 3.30 Å", "Zn": "4 Al at 2.58 Å, 4 Au at 3.04 Å and 4 Ca at 3.41 Å [distorted cuboctahedron]", "Al1 and Al2": "4 Au at 2.58 Å, 4 Al at 3.04 Å and 4 Ca at 3.46 Å [distorted cuboctahedron]", "Al3": "3 Au (1 at 2.51 and 2 at 2.58 Å), 2 Zn at 2.58 Å and 4 Ca at 3.28 Å"}, "lowest_mixture_of_other_formulas": [{"formula": "Ca2Au3Al4", "space_group": "Pnma", "share_of_atoms": 0.739, "formation_energy_eV_per_atom": -0.687, "structure_is_by_analogy": true}, {"formula": "Ca4Au9Al13", "space_group": "P-6m2", "share_of_atoms": 0.117, "formation_energy_eV_per_atom": -0.639, "structure_is_by_analogy": true}, {"formula": "Ca4Zn51", "space_group": "R-3", "share_of_atoms": 0.108, "formation_energy_eV_per_atom": -0.196, "structure_is_from": "the Materials Project"}, {"formula": "Ca3Au4Al4", "space_group": "Immm", "share_of_atoms": 0.037, "formation_energy_eV_per_atom": -0.736, "structure_is_from": "Alexandria"}], "energy_above_that_mixture_meV_per_atom": 20}, "structure": {"cell": {"a": 4.303, "c": 10.723}, "sites": [["Ca", "2g", 0, 0.5, 0.2472], ["Au", "1a", 0, 0, 0], ["Au", "2g", 0, 0.5, 0.6334], ["Zn", "1b", 0.5, 0.5, 0], ["Al", "1c", 0.5, 0.5, 0.5], ["Al", "1d", 0, 0, 0.5], ["Al", "2g", 0, 0.5, 0.8678]], "relaxed_in": "r²SCAN", "before_relaxation": {"source": "a calculated one from the Alexandria database", "space_group": "P-4m2", "cell": {"a": 4.326, "c": 10.85}, "sites": [["Ca", "2g", 0, 0.5, 0.2472], ["Au", "1a", 0, 0, 0], ["Au", "2g", 0, 0.5, 0.6343], ["Zn", "1b", 0.5, 0.5, 0], ["Al", "1c", 0.5, 0.5, 0.5], ["Al", "1d", 0, 0, 0.5], ["Al", "2g", 0, 0.5, 0.8673]]}}, "notes_on_the_results": {"notes": ["No lower state came from starting with parallel spins."]}, "run_times": {"relaxation_and_ground_state": ["The learned potential PET-MAD, first guess at the structure, which DFT may not use (10 atoms): 13 s on 4 vCPUs (AMD EPYC).", "Our DFT code, r²SCAN single point, 5 runs (10 atoms): from 12 s (192 k-points, light settings) to 21 s (432 k-points) on 4 vCPUs (AMD EPYC), summing to 89 s.", "Our DFT code, r²SCAN relaxation, 2 runs (10 atoms): 11 s (196 k-points, 5 steps) and 15 s (432 k-points, 4 steps) on 16 vCPUs (AMD EPYC).", "Our DFT code, r²SCAN single point with band energies (10 atoms, 256 k-points, bands at 130 k-points): 18 s on 16 vCPUs (AMD EPYC).", "Our DFT code, r²SCAN single point with density of states (10 atoms, 147 k-points, 1,176-point k-mesh for the density of states): 10 s on 16 vCPUs (AMD EPYC).", "Our DFT code, r²SCAN+SOC single point with density of states (10 atoms, 147 k-points, 1,176-point k-mesh for the density of states): 33 s on 16 vCPUs (AMD EPYC).", "Together these used 30 vCPU-minutes."]}}